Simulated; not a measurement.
{"formula": "Ti2VO6", "space_group": "P4_2/mnm", "property": "electric field gradients and quadrupole couplings", "method": {"name": "r²SCAN+U (U = 1.4 eV on Ti and 1 eV on V)", "program": "dft", "known_error": "In our tests on 74 crystals, none a known magnet or with a U, 83 quadrupole couplings lay typically 10% from the measured ones, but small ones can be far off, and in four salts with nearly degenerate d orbitals Fe's Mössbauer splittings were mostly 1.6 to 3 times too large."}, "notes": ["The gradients are for atoms at rest. Vzz is the tensor's principal value of largest size. A coupling is the size of eQVzz/h, for the isotope's tabulated quadrupole moment Q (Stone, IAEA, INDC(NDS)-0833, 2021). A site's number counts its element's sites in the structure's order.", "The gradients are those of the magnetic state, whose order, uneven filling of the orbitals or slight distortion can give a site a gradient or an asymmetry that the structure's symmetry forbids. Where it makes a site's atoms differ, the largest is given. An NQR line leaves out the hyperfine field of that order, which would split it.", "The remaining notes are on the crystal's structure and ground state.", "r²SCAN+U can choose the wrong magnetic order, or give one to a crystal that really has none.", "A U can give moments to a compound with one d electron that really has none, as it does the metal SrVO₃, and VO₂, whose ions really pair."], "caution": "Some of these results are doubtful; see the notes after them.", "structure": {"cell": {"a": 4.549, "c": 8.904}, "sites": [["Ti", "4e", 0, 0, 0.3308], ["V", "2a", 0, 0, 0], ["O", "4f", 0.2968, 0.2968, 0], ["O", "8j", 0.3043, 0.3043, 0.3332]], "relaxed_in": "r²SCAN+U (U = 1.4 eV on Ti and 1 eV on V)", "starting_structure": "a calculated one from the Alexandria database"}, "values": {"sites": {"Ti": {"Vzz_1e21_V_per_m2": 1.96, "asymmetry": 0.14, "isotope": "49Ti", "quadrupole_coupling_size_MHz": 11.7, "highest_NQR_line_MHz": 2.51}, "V": {"Vzz_1e21_V_per_m2": 8.54, "asymmetry": 0.02, "Vzz_axis": "at right angles to c (towards a neighbouring O)", "isotope": "51V", "quadrupole_coupling_size_MHz": 10.7, "highest_NQR_line_MHz": 2.3}, "O1": {"Vzz_1e21_V_per_m2": 3.5, "asymmetry": 0.94, "isotope": "17O", "quadrupole_coupling_size_MHz": 2.17, "highest_NQR_line_MHz": 0.579}, "O2": {"Vzz_1e21_V_per_m2": -2.71, "asymmetry": 0.94, "isotope": "17O", "quadrupole_coupling_size_MHz": 1.67, "highest_NQR_line_MHz": 0.448}}}, "ground_state": {"method": "r²SCAN+U", "program": "dft", "energy_above_hull_meV_per_atom": 19, "magnetic_order": "antiferromagnetic"}, "notes_on_the_results": {"notes": ["Among the atoms of V, Vzz lies along 2 different directions.", "By Löwdin's projections, V's d orbitals hold 3.11 electrons, and dxy + dx²−y² − (dxz + dyz)/2 − dz² is +0.62, with z along the axis of Vzz. These counts move charge from anions to cations, so they compare only between sites with like neighbours, and to about 0.03 electron. A positive imbalance makes Vzz more positive, but uneven p orbitals, which aren't counted, often outweigh it.", "Where the asymmetry is near 1, Vzz's sign and axis say little.", "The remaining notes are on the crystal's structure and ground state.", "The electrons with a U may settle in several states, and this is the lowest that a search found in this cell."]}, "run_times": {"this_property": ["r²SCAN+U single point with electric field gradients (36 atoms, 96 k-points, spin-polarised): 68 s on 16 vCPUs (AMD EPYC).", "r²SCAN+U single point (36 atoms, 96 k-points, spin-polarised): 78 s on 16 vCPUs (AMD EPYC).", "Together these used 39 vCPU-minutes."]}}